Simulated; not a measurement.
{"formula": "BaCa2MgTe4", "space_group": "Cmcm", "property": "band gap", "method": {"name": "HSE06, without phonons or spin–orbit coupling, but for the values that name the coupling", "program": "dft", "known_error": "In our tests on 150 semiconductors to which it gave 1 to 4 eV, HSE06 missed the measured gap by 0.3 eV on average, and was up to about 1 eV too narrow in ionic ones."}, "notes": ["HSE06's band edges were sought on its k-mesh, at points where the ground state's bands lie at or near their edges, and where its own levels pointed to a narrower gap. So a place that symmetry doesn't fix is usually taken from those bands, and is only rough.", "The change that spin–orbit coupling makes to the gap is from HSE06 made self-consistent with it.", "In our tests on 16 gaps under 4 eV, HSE06 with the coupling was 0.2 eV narrower than measured on average, and it can be 1 eV narrower in an ionic crystal.", "Coordinates of k are in the reciprocal axes of the conventional cell."], "values": {"band_gap_eV": 2.07, "gap_type": "indirect", "valence_top_at": "Γ", "conduction_bottom_at": "zone-boundary point k = (0, 1, 0)", "least_direct_gap_eV": 2.37, "least_direct_gap_at": "near k = (0, 0.83, 0)", "band_gap_with_spin_orbit_eV": 1.86, "least_direct_gap_with_spin_orbit_eV": 2.25}, "structure": {"cell": {"a": 4.57, "b": 15.316, "c": 15.656}, "sites": [["Ba", "4c", 0, 0.1226, 0.25], ["Ca", "8f", 0, 0.3723, 0.0535], ["Mg", "4c", 0, 0.8479, 0.25], ["Te", "4a", 0, 0, 0], ["Te", "4c", 0, 0.4501, 0.25], ["Te", "8f", 0, 0.2653, 0.616]], "relaxed_in": "r²SCAN+rVV10", "starting_structure": "a calculated one from the Alexandria database"}, "ground_state": {"method": "r²SCAN+rVV10", "program": "dft", "energy_above_hull_meV_per_atom": 46, "band_gap_eV": 1.73, "band_gap_with_spin_orbit_eV": 1.54, "magnetic_order": "none"}, "run_times": {"this_property": ["HSE06 single point with band energies (16 atoms, 24 k-points, bands at 3 k-points): 24 s on 32 vCPUs (AMD EPYC).", "HSE06 single point with band energies (16 atoms, 12 k-points, bands at 1 k-point): 21 s on 16 vCPUs (AMD EPYC).", "HSE06+SOC single point with band energies (16 atoms, 12 k-points, bands at 1 k-point): 54 s on 32 vCPUs (AMD EPYC).", "Together these used 47 vCPU-minutes."]}}